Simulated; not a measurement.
{"formula": "RbNdO2", "space_group": "R-3m", "property": "electronic permittivity and Born charges", "method": {"name": "HSE06 perturbation theory, with the ions held, on the structure from r²SCAN", "program": "our DFT code", "known_error": "In our tests of HSE06 on 19 crystals without moments, the electronic permittivity was typically 2% from the measured one, and at worst 35% too low, but no tested crystal had 4f in the core."}, "notes": ["The indices and the reflectance, at normal incidence, hold well below the gap and above the vibrations, and the polarisability is by Clausius and Mossotti's relation. A single permittivity is a mean over directions, and the single index and the reflectance follow from the mean electronic permittivity. The principal indices are listed lowest first, and the birefringence is their spread.", "Tensors have x along a and y in the plane of a and b, and a Born tensor is that of the atom at its site's listed position, with a row for each direction of the field.", "The structure's stability wasn't tested in HSE06.", "The remaining notes are on the crystal's structure and ground state.", "Nd is calculated as trivalent, with its 4f electrons held in the core, so their moment and levels are left out. Its PAW file is pslibrary's, regenerated with an added f projector that was set by agreement with VASP.", "The gap in r²SCAN is usually too narrow, but the 4f levels that are left out, above all Pr's and Tb's, can really lie inside a wide gap, and make the real one narrower still."], "structure": {"cell": {"a": 3.647, "c": 19.679}, "sites": [["Rb", "3a", 0, 0, 0], ["Nd", "3b", 0, 0, 0.5], ["O", "6c", 0, 0, 0.2275]], "relaxed_in": "r²SCAN", "starting_structure": "a measured one from the Crystallography Open Database"}, "values": {"electronic_permittivity": 3.41, "refractive_index": 1.85, "principal_refractive_indices": [1.761, 1.888, 1.888], "birefringence": 0.127, "reflectance_below_the_gap": 0.088, "electronic_polarisability_Å3_per_formula_unit": 8.03, "electronic_permittivity_tensor": [[3.56, 0, 0], [0, 3.56, 0], [0, 0, 3.1]], "born_charges_e": [{"site": "Rb", "mean": 1.25, "tensor": [[1.07, 0, 0], [0, 1.07, 0], [0, 0, 1.62]]}, {"site": "Nd", "mean": 3.76, "tensor": [[4.35, 0, 0], [0, 4.35, 0], [0, 0, 2.58]]}, {"site": "O", "mean": -2.51, "tensor": [[-2.71, 0, 0], [0, -2.71, 0], [0, 0, -2.1]]}]}, "ground_state": {"method": "r²SCAN", "program": "our DFT code", "energy_above_hull_meV_per_atom": 0, "magnetic_order_without_4f_moments": "none"}, "run_times": {"this_property": ["Our DFT code, HSE06 single point (4 atoms, 32 k-points): 6 s on 16 vCPUs (Intel Xeon).", "Our DFT code, HSE06 DFPT permittivity and Born charges with their ground state (4 atoms, 32 k-points, 256-point k-mesh for the field's response in a reduced basis, 400-point k-mesh for the sum of the electric susceptibility, 48-point k-mesh for the exact exchange in that response): 5.0 min on 16 vCPUs (Intel Xeon).", "Together these used 81 vCPU-minutes."]}}